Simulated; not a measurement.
{"series": "Ions by the loss of PMe3 from In(PMe3)X3, in the gas", "what_changes": "the ligand X", "about": "These values are gathered from the members' own records, and the series may have further members that aren't given here. A pair of members is compared in the methods that have both. The methods disagree on it if two put it in opposite orders, each by more than any stated margin, and it's otherwise too close to tell if one is within that margin. Signs are counted likewise. A percentage is null where the mean size is within the margin. Agreement between methods doesn't show that they're right.", "quantities": [{"quantity": "the threshold at 0 K of dissociative ionisation, in eV", "methods_and_checks": ["A threshold is the least energy that an electron has to bring for the parts at rest, with no barrier or resonance calculated, and a negative one means that the step gives out energy. Single points in PySCF, in a triple-zeta basis with diffuse functions (quadruple zeta for CCSD(T)), on ωB97X-D3(BJ) structures, with a shared spin–orbit shift and, unless the value is vertical, zero-point energy. A member may never have been made. Each ion has the lowest form that any start reached. Other isomers weren't searched for, and may lie lower. The check that follows covers only the members that are marked as within it. On 16 measured thresholds of dissociative ionisation (of halomethanes, three hydrides and three carbonyls), ωB97M-V is off by a mean of 0.25 eV (2.1%), which passes the limit of 3% that was set beforehand, as do its trends."], "members": [{"member": "e⁻ + InH3(PMe3) → InH3⁺ (as loosely held pieces) + PMe3 + 2 e⁻ (X = H)", "note": "InH3⁺ has 1 stretched or broken In–H bond (2.45 Å). Without the long bond, its pieces are InH2 (Hirshfeld charge +0.85) and H (Hirshfeld charge +0.15). So this value isn't comparable with an intact ion's.", "ωB97M-V": 10.48, "PBE0-D3(BJ)": 10.4, "r²SCAN-D4": 10.44, "B2GP-PLYP-D3(BJ)": 10.42, "CCSD(T)": 10.48}, {"member": "e⁻ + InMe3(PMe3) → InMe3⁺ + PMe3 + 2 e⁻ (X = Me)", "ωB97M-V": 8.76, "PBE0-D3(BJ)": 8.68, "r²SCAN-D4": 8.53, "B2GP-PLYP-D3(BJ)": 8.76}, {"member": "e⁻ + InF3(PMe3) → InF3⁺ + PMe3 + 2 e⁻ (X = F)", "ωB97M-V": 14.54, "PBE0-D3(BJ)": 14.47, "r²SCAN-D4": 14.25, "B2GP-PLYP-D3(BJ)": 14.91}, {"member": "e⁻ + InCl3(PMe3) → InCl3⁺ + PMe3 + 2 e⁻ (X = Cl)", "ωB97M-V": 12.49, "PBE0-D3(BJ)": 12.41, "r²SCAN-D4": 12.32, "B2GP-PLYP-D3(BJ)": 12.62}, {"member": "e⁻ + InBr3(PMe3) → InBr3⁺ + PMe3 + 2 e⁻ (X = Br)", "ωB97M-V": 11.61, "PBE0-D3(BJ)": 11.56, "r²SCAN-D4": 11.48, "B2GP-PLYP-D3(BJ)": 11.72}], "agreement": {"margin": 0.05, "all methods": {"on_each_member's_sign": {"agree": 5, "disagree": 0}, "on_each_pair's_order": {"agree": 10, "disagree": 0}}, "PBE0-D3(BJ) against ωB97M-V": {"on_each_member's_sign": {"agree": 5, "disagree": 0}, "on_each_pair's_order": {"agree": 10, "disagree": 0}, "mean_difference": -0.072, "mean_absolute_difference_as_percent_of_the_mean_size": 0.6, "mean_absolute_difference_in_changes_between_members_as_percent_of_their_mean_size": 0.5}, "r²SCAN-D4 against ωB97M-V": {"on_each_member's_sign": {"agree": 5, "disagree": 0}, "on_each_pair's_order": {"agree": 10, "disagree": 0}, "mean_difference": -0.172, "mean_absolute_difference_as_percent_of_the_mean_size": 1.5, "mean_absolute_difference_in_changes_between_members_as_percent_of_their_mean_size": 4.4}, "B2GP-PLYP-D3(BJ) against ωB97M-V": {"on_each_member's_sign": {"agree": 5, "disagree": 0}, "on_each_pair's_order": {"agree": 10, "disagree": 0}, "mean_difference": 0.11, "mean_absolute_difference_as_percent_of_the_mean_size": 1.2, "mean_absolute_difference_in_changes_between_members_as_percent_of_their_mean_size": 7.3}}}, {"quantity": "the threshold at 0 K of dissociative attachment, with the electron on what remains, in eV", "methods_and_checks": ["A threshold is the least energy that an electron has to bring for the parts at rest, with no barrier or resonance calculated, and a negative one means that the step gives out energy. Single points in PySCF, in a triple-zeta basis with diffuse functions (quadruple zeta for CCSD(T)), on ωB97X-D3(BJ) structures, with a shared spin–orbit shift and, unless the value is vertical, zero-point energy. A member may never have been made. Each ion has the lowest form that any start reached. Other isomers weren't searched for, and may lie lower. Thresholds of attachment aren't checked against measurements."], "members": [{"member": "e⁻ + InH3(PMe3) → InH3⁻ + PMe3 (X = H)", "ωB97M-V": 0.32, "PBE0-D3(BJ)": 0.36, "r²SCAN-D4": 0.27, "B2GP-PLYP-D3(BJ)": 0.47, "CCSD(T)": 0.31}, {"member": "e⁻ + InMe3(PMe3) → InMe3⁻ + PMe3 (X = Me)", "ωB97M-V": 0.49, "PBE0-D3(BJ)": 0.54, "r²SCAN-D4": 0.41, "B2GP-PLYP-D3(BJ)": 0.61}, {"member": "e⁻ + InF3(PMe3) → InF3⁻ + PMe3 (X = F)", "ωB97M-V": -0.86, "PBE0-D3(BJ)": -0.79, "r²SCAN-D4": -0.88, "B2GP-PLYP-D3(BJ)": -0.75}, {"member": "e⁻ + InCl3(PMe3) → InCl3⁻ + PMe3 (X = Cl)", "ωB97M-V": -0.95, "PBE0-D3(BJ)": -0.86, "r²SCAN-D4": -0.99, "B2GP-PLYP-D3(BJ)": -0.8}, {"member": "e⁻ + InBr3(PMe3) → InBr3⁻ + PMe3 (X = Br)", "ωB97M-V": -1.0, "PBE0-D3(BJ)": -0.91, "r²SCAN-D4": -1.06, "B2GP-PLYP-D3(BJ)": -0.85}], "agreement": {"margin": 0.05, "all methods": {"on_each_member's_sign": {"agree": 5, "disagree": 0}, "on_each_pair's_order": {"agree": 8, "disagree": 0, "too_close_to_tell": 2}}, "PBE0-D3(BJ) against ωB97M-V": {"on_each_member's_sign": {"agree": 5, "disagree": 0}, "on_each_pair's_order": {"agree": 9, "disagree": 0, "too_close_to_tell": 1}, "mean_difference": 0.068, "mean_absolute_difference_as_percent_of_the_mean_size": 9.4, "mean_absolute_difference_in_changes_between_members_as_percent_of_their_mean_size": 3.3}, "r²SCAN-D4 against ωB97M-V": {"on_each_member's_sign": {"agree": 5, "disagree": 0}, "on_each_pair's_order": {"agree": 9, "disagree": 0, "too_close_to_tell": 1}, "mean_difference": -0.05, "mean_absolute_difference_as_percent_of_the_mean_size": 6.9, "mean_absolute_difference_in_changes_between_members_as_percent_of_their_mean_size": 3.3}, "B2GP-PLYP-D3(BJ) against ωB97M-V": {"on_each_member's_sign": {"agree": 5, "disagree": 0}, "on_each_pair's_order": {"agree": 8, "disagree": 0, "too_close_to_tell": 2}, "mean_difference": 0.136, "mean_absolute_difference_as_percent_of_the_mean_size": 18.8, "mean_absolute_difference_in_changes_between_members_as_percent_of_their_mean_size": 2.6}}}]}